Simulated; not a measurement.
{"formula": "CaAu2SnSe4", "space_group": "I222", "property": "Mössbauer parameters", "of": {"nucleus": "119Sn"}, "method": {"name": "r²SCAN+rVV10", "program": "dft", "known_error": "In our tests its isomer shifts missed 27 measured ones by 0.12 mm/s on average, and its splittings were typically a quarter off, and too large for tin(II)."}, "notes": ["The parameters are for atoms at rest. Velocities are for the γ ray of 23.87 keV. The splitting has the sign of eQVzz, for the excited level's tabulated quadrupole moment Q of −132 mb (Stone, IAEA, INDC(NDS)-0833, 2021).", "The isomer shift is against CaSnO₃ or SnO₂, from the density at the nucleus by a straight line that is fitted to the measured shifts of 27 sites. How well it ranks similar crystals hasn't been tested.", "Spin–orbit coupling is left out, which can move the gradients at and beside Au and Sn. In our tests it moved some heavy elements' by next to nothing, and Bi's in Bi₂Se₃ by over half.", "The remaining notes are on the crystal's structure and ground state.", "The gap in r²SCAN+rVV10 is typically 20 to 30% too narrow, by our tests."], "values": {"sites": {"Sn": {"isomer_shift_mm_per_s": 1.69, "quadrupole_splitting_mm_per_s": -0.29, "Vzz_1e21_V_per_m2": 3.3, "asymmetry": 0.54, "Vzz_axis": "along a"}}}, "structure": {"cell": {"a": 6.697, "b": 7.294, "c": 8.876}, "sites": [["Ca", "2a", 0, 0, 0], ["Au", "4h", 0.5, 0.2853, 0], ["Sn", "2d", 0, 0.5, 0], ["Se", "8k", 0.2111, 0.288, 0.8337]], "relaxed_in": "r²SCAN+rVV10", "starting_structure": "a calculated one from the Alexandria database"}, "ground_state": {"method": "r²SCAN+rVV10", "program": "dft", "energy_above_hull_meV_per_atom": 93, "magnetic_order": "none"}, "notes_on_the_results": {"notes": ["By Löwdin's projections, Sn's valence shell holds 1.28 s and 2.09 p electrons, of which the p orbital along the axis of Vzz holds 0.69 electrons, and the two across it 0.70 each on average. These counts move charge from anions to cations, so they compare only between sites with like neighbours, and to about 0.03 electron. In our tests an imbalance of under 0.2 electron followed the gradient poorly. In a few test crystals an s electron was worth about +3.6 mm/s of shift, and a p electron −0.4."]}, "run_times": {"this_property": ["r²SCAN+rVV10 single point with electric field gradients (8 atoms, 192 k-points): 26 s on 4 vCPUs (AMD EPYC).", "r²SCAN+rVV10 single point (8 atoms, 192 k-points): 34 s on 4 vCPUs (AMD EPYC).", "Together these used 4.0 vCPU-minutes."]}}